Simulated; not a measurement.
{"formula": "V6FeGa", "space_group": "Amm2", "property": "magnetic ordering temperature, exchange couplings and magnons", "method": {"name": "r²SCAN linear response, with a classical Monte Carlo", "program": "The DFT code and UppASD 6.0.2"}, "notes": ["The spins are turned slightly, with all the electrons free to relax, and the energy is mapped on E = −Σ J e·e over pairs of unit vectors, so a positive J favours parallel spins.", "The model leaves out anisotropy, which can hold a collinear order against a small gain.", "The Curie–Weiss temperature is much rougher than an ordering temperature, and can have the wrong sign where couplings compete.", "A coupling's neighbours are the number of such pairs that an atom of its first site has, on average.", "An element's sites are numbered as they come in the structure.", "The remaining notes are on the crystal's structure and ground state.", "r²SCAN puts the magnetic metals Cr, Fe and Co too low in energy beside many of their compounds, so one that has been made can seem unstable, most of all where that element is among its competing phases.", "r²SCAN can give a metal moments that are too large, or that the real one lacks, and can choose the wrong order."], "caution": "The crystal's structure or ground state is in some doubt; see the notes after the results.", "structure": {"cell": {"a": 4.211, "b": 5.877, "c": 8.479}, "sites": [["V", "2a", 0, 0, 0], ["V", "2b", 0.5, 0, 0.2567], ["V", "4d", 0, 0.2381, 0.2531], ["V", "4e", 0.5, 0.2471, 0.5096], ["Fe", "2a", 0, 0, 0.5098], ["Ga", "2b", 0.5, 0, 0.7643]], "relaxed_in": "r²SCAN", "starting_structure": "a calculated one from the Alexandria database"}, "values": {"curie_temperature_K": null, "mean_field_temperature_K": null, "curie_weiss_temperature_K": -1310, "model_keeps_the_order": false, "magnon_bandwidth_meV": null, "mean_spins_with_what_they_induce_μB": {"V1": 0.7, "V2": 0.54, "V3": 0.64, "V4": 0.84, "Fe": 1.8}, "chief_couplings": [{"pair": "V2–V3", "distance_Å": 2.53, "neighbours": 4, "spins": "opposed", "J_meV": -11.3}, {"pair": "V4–Fe", "distance_Å": 2.56, "neighbours": 2, "spins": "opposed", "J_meV": -39.6}, {"pair": "V1–V3", "distance_Å": 2.56, "neighbours": 2, "spins": "opposed", "J_meV": -16.7}, {"pair": "V2–V4", "distance_Å": 2.57, "neighbours": 2, "spins": "opposed", "J_meV": -18.1}, {"pair": "V1–V4", "distance_Å": 2.58, "neighbours": 4, "spins": "opposed", "J_meV": -17.2}, {"pair": "V3–Fe", "distance_Å": 2.58, "neighbours": 2, "spins": "opposed", "J_meV": -31.1}, {"pair": "V3–V4", "distance_Å": 2.95, "neighbours": 2, "spins": "parallel", "J_meV": -8.8}, {"pair": "Fe–Fe", "distance_Å": 4.21, "neighbours": 2, "spins": "parallel", "J_meV": -19.7}]}, "ground_state": {"method": "r²SCAN", "program": "dft", "energy_above_hull_meV_per_atom": 71, "magnetic_order": "ferrimagnetic"}, "notes_on_the_results": {"notes": ["In this calculation it is a metal.", "All of one atom's couplings add up to: V1 +86.6, V2 +66.1, V3 +41.7, V4 +82.5, Fe +240 meV. In such a sum each counts as positive where it favours this order. The model fades them out between 12 and 24 Å, and each sum is of the faded ones, though the chief couplings are given whole. In the model, parallel spins lie 183 meV per spin above this order, with the structure held.", "Cooled in UppASD, the model ends in a spiral or canted state, 1.6 meV per spin below this order. That gain is 3.4% of the cooled state's energy. In that state the V3–Fe pairs at 2.58 Å that are opposed in this order have a mean cosine of −0.75, and the V4–Fe pairs at 4.96 Å that are opposed in this order have a mean cosine of −0.50.", "In a classical Monte Carlo (UppASD) the cooled state orders at 222 K, against 462 K in mean field. Since that state isn't the collinear order that was calculated, neither of its temperatures is given as a value. Couplings from small turns may not hold so far from the calculated order, so they suggest only that turning some spins would lower it. Pairs with the small moments of V1, V2, V3 and V4 carry 94% of the couplings. Such moments change their size as they turn, which the model leaves out, so the temperatures are rough.", "The response is on a k-mesh of 1,000 points, with a smearing of 0.1 eV.", "A metal's distant couplings converge slowly. In our test on 142 metals of up to 16 atoms, by the force theorem, a k-mesh 1.5 times as fine, with the couplings faded out by 36 Å, changed the mean-field temperature by a median 1%. It changed those stiffnesses and magnon speeds that we would give as values by a median 3%, and one in ten by over 14%, and it reversed the order's stability against small turns in 9 of the metals.", "The remaining notes are on the crystal's structure and ground state.", "Another structure of this formula, one from OQMD in space group Pm-3, lies 51 meV per atom below the crystal."]}, "run_times": {"this_property": ["r²SCAN single point (8 atoms, 160 k-points, spin-polarised, light settings): 14 s on 4 vCPUs (Intel Xeon).", "r²SCAN single point with exchange couplings (8 atoms, 1,000 k-points, spin-polarised): 21 min on 8 vCPUs (Intel Xeon).", "UppASD, classical Heisenberg Monte Carlo temperature scan with the model's ground state (7 spins and 13,545 couplings per cell, supercells of some thousands of spins): 37 min on 4 vCPUs (Intel Xeon).", "Together these used 5.3 vCPU-hours."]}}